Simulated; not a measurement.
{"formula": "SbI3", "space_group": "R-3", "property": "relaxed structure and ground state", "method": {"name": "revPBE", "program": "dft", "in_general": "The crystal is relaxed with density functional theory in a plane-wave PAW code, using revPBE, a GGA functional, with spin. DFT starts from a learned potential's guess (PET-MAD or PET-OMat) where that lies near the starting structure, and from the starting structure too where the guess goes far. A few collinear magnetic orders are tried wherever a moment survives, and the relaxation keeps the starting symmetry unless such an order lowers it. All this is at 0 K, for perfectly ordered crystals, without zero-point energy, spin–orbit coupling, a Hubbard U or long-range dispersion forces.", "caveats": ["Spin–orbit coupling, which is left out, may narrow this gap. In our tests on 207 iodides, pooled over methods from PBE and r²SCAN to hybrids and G₀W₀, it took 0.2 eV off the gap in the median, and up to 0.5."]}, "caution": "Some of these results are doubtful; see the notes after them.", "values": {"volume_Å3_per_atom": 65.71, "density_g_per_cm3": 3.17, "formation_energy_eV_per_atom": -0.373, "band_gap_eV": 2.34, "least_direct_gap_eV": 2.43, "magnetic_order": "none"}, "structure": {"cell": {"a": 7.979, "c": 28.602}, "sites": [["Sb", "6c", 0, 0, 0.1751], ["I", "18f", 0.0374, 0.3498, 0.8969]], "relaxed_in": "revPBE", "starting_structure": "a measured one from the Crystallography Open Database", "before_relaxation": {"space_group": "R-3", "cell": {"a": 7.48, "c": 20.9}, "sites": [["Sb", "6c", 0, 0, 0.182], ["I", "18f", 0.002, 0.3415, 0.9195]]}}, "measured": ["Measured at an unlisted temperature: a = 7.480 Å and c = 20.900 Å (Zeitschrift für Kristallographie 123, 67, 1966; COD 8104286). The relaxed volume is 55.7% larger. In the measured cell, the relaxed fractional coordinates put every atom within 0.53 Å of its measured place."], "notes_on_the_results": {"notes": ["Relaxed SbI₃: space group R-3, 8 atoms in the primitive cell, 65.71 Å³ per atom, 3.17 g/cm³", "Neighbours: Sb has 6 I (3 at 2.91 and 3 at 3.36 Å). I has 2 Sb at 2.91 and 3.36 Å (95° apart).", "The strongest bonds, judged by their lengths, form separate SbI₃ groups, and the shortest contact between those is Sb–I at 3.36 Å.", "DFT ends in this structure both from the starting structure and from a learned potential's guess.", "Formation energy: −0.373 eV per atom, from rhombohedral Sb (space group R-3m) and solid I₂ (space group Cmce).", "Magnetism: no moments survive from a start with parallel spins.", "Band gap (revPBE): 2.34 eV, indirect, from a point near k = (0.09, 0.19, 1.4) to the zone-boundary point k = (0, 0, 1.5). At their nearest, the two edges' k-points lie 0.22 Å⁻¹ apart. The least direct gap is 2.43 eV, at a point near k = (0.12, 0, 1.49). Spin–orbit coupling, which is left out, may narrow this gap. In our tests on 207 iodides, pooled over methods from PBE and r²SCAN to hybrids and G₀W₀, it took 0.2 eV off the gap in the median, and up to 0.5. Here k is in the reciprocal axes of the conventional cell."], "on_the_method": {"caveats": ["Its layers, chains or molecules are all but unbound in this functional, so its volume probably depends on where the relaxation stopped."]}}, "run_times": {"this_calculation": ["revPBE single point, 2 runs (8 atoms, 3×3×3 k-mesh, spin-polarised): 8 to 10 s each on 4 vCPUs (AMD EPYC).", "revPBE relaxation, 5 runs (8 atoms): from 10 s (16 k-points, 2 steps) to 2.2 min (3×3×3 k-mesh, 29 steps) on 4 vCPUs, summing to 4.5 min.", "revPBE relaxation (8 atoms, 81 k-points, 2 steps): 18 s on 16 vCPUs (Intel Xeon).", "revPBE single point with band energies, 3 runs (8 atoms, 25 k-points): from 26 s (bands at 26 k-points) to 34 s (bands at 44 k-points) on 4 vCPUs (Intel Xeon), summing to 88 s.", "Together these used 30 vCPU-minutes."]}}